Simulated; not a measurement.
{"formula": "Tm3Au3Sb4", "space_group": "I-43d", "property": "relaxed structure and formation energy", "method": {"name": "r²SCAN", "program": "our DFT code", "known_error": "On compounds of trivalent lanthanides with 4f in the core in our tests, it missed measured volumes by 1.5% and five formation enthalpies by 0.1 eV per atom on average. Its competing phases and elements may have used one too. Put on one zero, their energies agreed within 0.13 meV per atom in nine of ten, but about one magnetic run in fifty ended in another state."}, "notes": ["A learned potential took the relaxation's first steps, and DFT finished it. No distortion of lower symmetry was looked for, except any that an order of spins or orbitals brings, so the crystal may be unstable against one.", "The values with spin–orbit coupling rest on a further run, with no atom moved. All the others leave it out.", "The hull is built from a list of measured and predicted phases of these elements, in the same method. Most of those were relaxed by a learned potential and then loosely by DFT, which in a few left the potential's cell as it was.", "Our list of phases has no other structure of this formula, so none was compared.", "Tm is calculated as trivalent, with its 4f electrons held in the core, so their moment and levels are left out. Its PAW file is pslibrary's, regenerated with an added f projector that was set by agreement with VASP.", "Holding 4f in the core leaves false steps in formation energy from one lanthanide to the next. The energy above the hull mostly cancels these steps. A frozen 4f shell overstates the lanthanides' contraction. In our r²SCAN tests against measured cells, insulators' volumes were typically 2% too large with Pr or Nd and 1 to 2% too small with Dy to Tm, against 0.5% too large with Y, La or Lu. Tm's empty 4f level may really lie below the conduction band, and narrow the gap.", "Its values with spin–orbit coupling are our DFT code's without it, plus the changes that VASP finds in r²SCAN, since our DFT code can't add it with our PAW files that hold 4f electrons in the core."], "caution": "Some of these results are doubtful; see the notes after them.", "values": {"formation_energy_eV_per_atom": -0.879, "energy_above_hull_meV_per_atom": 0, "band_gap_eV": 0.79, "gap_is_direct": false, "least_direct_gap_eV": 0.94, "density_g_per_cm3": 11.15, "volume_Å3_per_atom": 23.61, "magnetic_order_without_4f_moments": "none", "formation_energy_with_spin_orbit_eV_per_atom": -0.876, "band_gap_with_spin_orbit_eV": 0.71, "least_direct_gap_with_spin_orbit_eV": 0.82, "dimensions_of_bonding": 3, "is_polar": false, "nearest_neighbours_Å": {"Au–Sb": 2.77, "Tm–Au": 3.0}, "neighbours": {"Tm": "4 Au at 3.00 Å and 8 Sb (4 at 3.34 and 4 at 3.45 Å)", "Au": "4 Sb at 2.77 Å and 4 Tm at 3.00 Å", "Sb": "3 Au at 2.77 Å and 6 Tm (3 at 3.34 and 3 at 3.45 Å)"}, "shortest_distances_of_other_pairs_Å": {"Sb–Sb": 3.61}, "lowest_mixture_of_other_formulas": [{"formula": "TmAu3", "space_group": "Pmmn", "share_of_atoms": 0.4, "formation_energy_eV_per_atom": -0.793, "structure_is_from": "the Materials Project"}, {"formula": "TmSb", "space_group": "Fm-3m", "share_of_atoms": 0.4, "formation_energy_eV_per_atom": -1.317, "structure_is_from": "the Materials Project"}, {"formula": "Sb", "share_of_atoms": 0.2}], "energy_above_that_mixture_meV_per_atom": -35}, "structure": {"cell": {"a": 9.811}, "sites": [["Tm", "12a", 0.375, 0, 0.25], ["Au", "12b", 0.875, 0, 0.25], ["Sb", "16c", 0.0885, 0.0885, 0.0885]], "relaxed_in": "r²SCAN", "before_relaxation": {"source": "a calculated one from the Materials Project", "space_group": "I-43d", "cell": {"a": 9.81}, "sites": [["Tm", "12a", 0.375, 0, 0.25], ["Au", "12b", 0.875, 0, 0.25], ["Sb", "16c", 0.0886, 0.0886, 0.0886]]}}, "notes_on_the_results": {"notes": ["The formation energy is relative to hcp Tm (taken without spin, though weak 5d moments would lower it by about 25 meV per atom), fcc Au and rhombohedral Sb.", "The relaxed crystal is itself among the listed phases, one from the Materials Project, and the Materials Project or the COD lists a sample in its space group.", "No moments survive from a start with parallel spins.", "The band gap is indirect, from a point near k = (0.29, 0.29, 0) to Γ. At their nearest, the two edges' k-points lie 0.26 Å⁻¹ apart. The least direct gap lies at Γ. Here k is in the reciprocal axes of the conventional cell.", "In VASP's r²SCAN, the gap with spin–orbit coupling is 0.70 eV, against 0.78 eV without it.", "Without spin–orbit coupling, a narrow gap in r²SCAN of a compound of Sb, Te, Hg or Tl can be too wide as well as too narrow."]}, "run_times": {"relaxation_and_ground_state": ["The learned potential PET-OMat, first guess at the structure, which DFT may not use (20 atoms): 11 s on 4 vCPUs (AMD EPYC).", "Our DFT code, r²SCAN single point, 3 runs (20 atoms): from 28 s (5×5×5 k-mesh) to 34 s (128 k-points) on 4 vCPUs (AMD EPYC), summing to 94 s.", "Our DFT code, r²SCAN relaxation (20 atoms, 4×4×4 k-mesh, 4 steps): 15 s on 16 vCPUs (AMD EPYC).", "Our DFT code, r²SCAN single point with band energies, 2 runs (20 atoms, 4×4×4 k-mesh): 24 s (bands at 18 k-points) and 27 s (bands at 33 k-points) on 16 vCPUs (AMD EPYC)."]}}